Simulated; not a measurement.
{"formula": "Sb2Te3", "space_group": "R-3m", "property": "a dopant's or impurity's charge states, levels and formation energy", "of": {"defect": "Ga on Sb's site"}, "series": ["Guests on Sb's site in Sb2Te3 (R-3m)", "Ga on Sb's site in different crystals"], "results": {"r²SCAN+rVV10": {"method": {"name": "r²SCAN+rVV10 supercell at one k-point, searched from several starting structures in PBEsol, corrected for its size, and set against HSE06's band edges, with the energies of the states that are stable or nearly so from a larger supercell of 95 atoms at four k-points", "program": "VASP 6.6.1 for the supercells and the alignment of the band edges, and our DFT code for the host's permittivities, gap in HSE06 and competing phases, with our own scripts for the search, the relaxations and the size correction", "known_error": "As it's run here, against 16 measured levels of s and p elements on a site (12 in Si or Ge), this method was 0.09 eV off on average, or 7% of the gap (34% at worst), where guessing mid-gap is 31% off. That passed our mark. It gave no value for 2 more. For impurities of all sorts it missed our pass mark in Ge, since it lacked over a fifth of the levels and it often mistook the change from one guest to another: 29 levels were 24% of the gap off on average, and mostly too high. The tests of the method as it's run here weren't blind: the calculation, and our rules for which values count, were refined after results on those cases had been seen, though nothing was fitted to them. Formation energies were checked only for 8 interstitial 3d metals in Si, and were 0.43 eV (16%) from measured ones on average, and mostly too low.", "formation_energies": "They are VASP's, all raised by 0.01 eV, which is our DFT code's difference from it on single points at a charge of −2, each with its own elements. That is because VASP's PAW files here are lighter."}, "values": {"host_band_gap_in_HSE06_eV": 0.43, "stable_charges": [0, -1, -2], "further_charges_may_be_stable": true, "transition_levels": [{"charges": "0/-1", "above_valence_band_eV": 0.14, "below_conduction_band_eV": 0.29}, {"charges": "-1/-2", "above_valence_band_eV": 0.19, "below_conduction_band_eV": 0.24}], "formation_energy_with_fermi_level_at_valence_band_top_eV": {"0": 0.62, "-1": 0.76, "-2": 0.95}, "formation_energy_with_fermi_level_in_mid_gap_eV": 0.52, "growth_for_these_energies": {"favours_the_defect": "most", "chemical_potentials_from_elements_at_0_K_eV": {"Ga": -0.62, "Sb": 0.0}, "in_equilibrium_with": ["solid Ga₂Te₃ from the Materials Project"]}, "unpaired_electrons": {"0": 0, "-1": 1, "-2": 0}, "capture_of_a_carrier": {"check_of_the_relaxation_energy": {"method": "r²SCAN+rVV10 in VASP, on its own structures, corrected for each cell's size", "in_the_first_supercell_at_one_k_point_eV": 0.11, "in_95_atoms_with_four_k_points_eV": 0.12, "doubt": "With the atoms held in the first supercell, that method's carrier may be mixed with its band, so that value isn't settled."}, "charge_before": -1, "captures": "electron", "zero_phonon_line_eV": 0.24, "relaxation_energy_eV": null, "mean_phonon_energy_meV": null, "huang_rhys_factor": null, "classical_barrier_to_nonradiative_capture_eV": null, "emission_peak_if_radiative_eV": null, "emission_width_at_300_K_eV": null}}, "bader_charges": {"method": "Bader's partition of r²SCAN+rVV10's density in our DFT code, on VASP's structures and spins, in units of e. They are usually much smaller than formal charges.", "by_the_cell's_charge": {"0": {"guest": 0.63, "atom_that_it_replaces": 0.59, "nearest_neighbours": [{"element": "Te", "count": 6, "mean_charge": -0.44, "in_the_perfect_crystal": -0.42}]}, "−1": {"guest": 0.52, "atom_that_it_replaces": 0.59, "nearest_neighbours": [{"element": "Te", "count": 6, "mean_charge": -0.45, "in_the_perfect_crystal": -0.42}]}, "−2": {"guest": 0.41, "atom_that_it_replaces": 0.59, "nearest_neighbours": [{"element": "Te", "count": 6, "mean_charge": -0.47, "in_the_perfect_crystal": -0.42}]}}}, "second_code": {"method": "Our DFT code repeated the stable states in r²SCAN+rVV10 as single points on VASP's structures and spins, with its own PAW files and its own energies of the elements. It then searched each for a lower electronic state, with the spin free and the atoms held. The structures, the band edges, any change in a larger supercell and any hydrogen-like estimate are taken from the first calculation, so those aren't checked.", "levels_above_valence_band": {"(0/−1)": {"VASP_eV": 0.14, "dft_eV": 0.14, "difference_as_percent_of_the_gap": 1.9}, "(−1/−2)": {"VASP_eV": 0.19, "dft_eV": 0.2, "difference_as_percent_of_the_gap": 2.1}}, "formation_energy_from_the_elements_in_mid_gap": {"VASP_eV": -0.12, "dft_eV": -0.11, "difference_as_percent": 9.4}, "search_by_charge": {"0": "It found no state more than 0.05 eV lower.", "−1": "It found no state more than 0.05 eV lower.", "−2": "It found no state more than 0.05 eV lower."}}}, "HSE06": {"method": {"name": "HSE06 supercell at one k-point, with the atoms relaxed from where r²SCAN+rVV10 left them after a search in PBEsol, and corrected for its size, with r²SCAN+rVV10's changes of energy in a larger supercell of 95 atoms at four k-points", "program": "Our DFT code, after the semilocal runs in VASP 6.6.1, with our own scripts for the search, the relaxations and the size correction", "known_error": "As it's run here, against 18 measured levels of s and p elements on a site (13 in Si or Ge), this method was 0.08 eV off on average, or 9% of the gap (36% at worst), and mostly too high, where guessing mid-gap is 32% off. That passed our mark. For impurities of all sorts it missed our pass mark in Ge, since it lacked over a fifth of the levels and it often mistook the change from one guest to another: 30 levels were 24% of the gap off on average, and mostly too high. The tests of the method as it's run here weren't blind: the calculation, and our rules for which values count, were refined after results on those cases had been seen, though nothing was fitted to them."}, "values": {"host_band_gap_eV": 0.47, "stable_charges": [0, -1, -2], "further_charges_may_be_stable": true, "transition_levels": [{"charges": "0/-1", "above_valence_band_eV": 0.16, "below_conduction_band_eV": 0.31}, {"charges": "-1/-2", "above_valence_band_eV": 0.17, "below_conduction_band_eV": 0.31}], "capture_of_a_carrier": {"check_of_the_relaxation_energy": {"method": "r²SCAN+rVV10 in VASP, on its own structures, corrected for each cell's size", "in_the_first_supercell_at_one_k_point_eV": 0.11, "in_95_atoms_with_four_k_points_eV": 0.12, "doubt": "With the atoms held in the first supercell, that method's carrier may be mixed with its band, so that value isn't settled."}, "charge_before": -1, "captures": "electron", "zero_phonon_line_eV": 0.31, "relaxation_energy_eV": null, "mean_phonon_energy_meV": null, "huang_rhys_factor": null, "classical_barrier_to_nonradiative_capture_eV": null, "emission_peak_if_radiative_eV": null, "emission_width_at_300_K_eV": null}}}, "DD-RSH-CAM": {"method": {"name": "DD-RSH-CAM supercell at one k-point, with the atoms relaxed from where r²SCAN+rVV10 left them after a search in PBEsol, and corrected for its size, with r²SCAN+rVV10's changes of energy in a larger supercell of 95 atoms at four k-points", "program": "Our DFT code, after the semilocal runs in VASP 6.6.1, with our own scripts for the search, the relaxations and the size correction", "known_error": "As it's run here, against 16 measured levels of s and p elements on a site (13 in Si or Ge), this method was 0.10 eV off on average, or 10% of the gap (42% at worst), and mostly too high, where guessing mid-gap is 31% off. That passed our mark. It gave no value for 2 more. For impurities of all sorts it missed our pass mark in Ge, since it lacked over a fifth of the levels and it often mistook the change from one guest to another: 30 levels were 23% of the gap off on average, and mostly too high. The tests of the method as it's run here weren't blind: the calculation, and our rules for which values count, were refined after results on those cases had been seen, though nothing was fitted to them."}, "values": {"host_band_gap_eV": 0.28, "stable_charges": [0, -1, -2], "further_charges_may_be_stable": true, "transition_levels": [{"charges": "0/-1", "above_valence_band_eV": 0.07, "below_conduction_band_eV": 0.21}, {"charges": "-1/-2", "above_valence_band_eV": 0.1, "below_conduction_band_eV": 0.18}]}}}, "agreement": "The functionals r²SCAN+rVV10, HSE06 and DD-RSH-CAM agree that this defect can turn negative (an acceptor level), and that it is stable at a charge of 0, −1 and −2. A level counts here however deep it is, and needn't dope the crystal. Further charges may be stable in each. Of the levels that can be compared, (0/−1) differs most: r²SCAN+rVV10, HSE06 and DD-RSH-CAM put it 33%, 34% and 25% of the way up their gaps, and differ by 9% of the gap. These results aren't independent: the hybrids start from r²SCAN+rVV10's structures and spins, or from each other's, and try no other charge, and r²SCAN+rVV10 takes HSE06's band edges.", "formation_energy_from_the_elements_in_mid_gap": {"about": "The guest comes from its element at 0 K, and any atom that it replaces returns to its own, so no compound limits their chemical potentials. The Fermi level is in the middle of HSE06's gap, and each method has its own lowest charge there. The elements have r²SCAN's structures and magnetic orders in each method, but for weak moments and moves worth under 0.05 eV, and any change that r²SCAN found in a larger supercell is added in each. Unless it's noted otherwise, the r²SCAN and rev-vdW-DF2 values are VASP's, shifted by our DFT code's difference from it on single points in r²SCAN. The HSE06 value comes from the same code and supercells as its levels, with no dispersion forces. The rev-vdW-DF2 value comes from single points in VASP on r²SCAN's structures and spins, at each charge within 0.5 eV of the lowest in r²SCAN. HSE06's and rev-vdW-DF2's formation energies haven't been checked against measurements.", "r²SCAN+rVV10": {"program": "VASP, shifted towards our DFT code", "charge": -2, "energy_eV": -0.11}, "HSE06": {"program": "our DFT code", "charge": -2, "energy_eV": -0.23, "by_charge_with_fermi_level_at_valence_band_top_eV": {"0": -0.08, "−1": 0.08, "−2": 0.24}}, "rev-vdW-DF2": {"program": "VASP, shifted towards our DFT code", "charge": -2, "energy_eV": -0.19}, "agreement": {"on_the_sign": "they agree", "spread_eV": 0.12, "spread_as_percent_of_the_mean_size": 68}}, "explaining_quantities": {"about": "These are for the first supercell, and the charges that came out stable, except those whose energy is only an estimate. Each functional relaxes from the last one's structure, and stops once it's predicted to gain under 8 meV more (16 in r²SCAN, after its first step), so distances may be a few hundredths of an Å off its own minimum, or still the last one's. One k-point can split bonds that should be equal, by as much as 6% for a soft centre in a narrow gap, and so a splitting of that size doesn't show a real distortion. A guest's move off its site may be false too. Orbitals are Kohn–Sham ones at the supercell's one k-point, which misses the band edges, and count from that functional's own valence-band top with no correction for the cell's charge, so they aren't transition levels. The nearest atoms needn't all be bonded.", "host_band_edges_on_r²SCAN+rVV10's_structure_with_the_mean_potentials_aligned": {"r²SCAN+rVV10": {"valence_band_top_eV": 0.0, "conduction_band_bottom_eV": 0.26}, "HSE06": {"valence_band_top_eV": -0.16, "conduction_band_bottom_eV": 0.27}}, "host_static_permittivity_in_r²SCAN_principal_values": [32.1, 232.4, 232.4], "r²SCAN+rVV10": {"moments_and_shares": "within VASP's atomic spheres", "nearest_atoms_of_the_replaced_atom_Å": {"Te": [2.98, 3.01, 3.02, 3.16, 3.17, 3.17]}, "by_charge": {"0": {"no_atom_moved_in_this_functional": true, "nearest_atoms_Å": {"Te": [2.77, 2.78, 2.79, 3.02, 3.1, 3.27]}, "guest_off_its_site_Å": 0.16, "largest_move_of_a_host_atom_Å": 0.3, "the_cell's_moment_μB": 0, "highest_filled_orbital": {"eV": -0.36, "percent_on_the_guest": 3}, "lowest_empty_orbital": {"eV": 0.07, "percent_on_the_guest": 21}}, "-1": {"no_atom_moved_in_this_functional": true, "nearest_atoms_Å": {"Te": [2.85, 2.86, 2.87, 3.08, 3.14, 3.17]}, "guest_off_its_site_Å": 0.06, "largest_move_of_a_host_atom_Å": 0.17, "the_cell's_moment_μB": 1, "moment_on_the_guest_μB": 0.14, "highest_filled_orbital": {"eV": -0.1, "percent_on_the_guest": 19}, "lowest_empty_orbital": {"eV": 0.06, "percent_on_the_guest": 20}}, "-2": {"no_atom_moved_in_this_functional": true, "nearest_atoms_Å": {"Te": [2.95, 2.96, 2.98, 3.09, 3.09, 3.12]}, "guest_off_its_site_Å": 0.04, "largest_move_of_a_host_atom_Å": 0.13, "the_cell's_moment_μB": 0, "highest_filled_orbital": {"eV": -0.09, "percent_on_the_guest": 19}, "lowest_empty_orbital": {"eV": 0.4, "percent_on_the_guest": 2}}}}, "HSE06": {"moments_and_shares": "Hirshfeld's and Voronoi's, in our DFT code", "nearest_atoms_of_the_replaced_atom_Å": {"Te": [2.97, 3.0, 3.0, 3.15, 3.16, 3.16]}, "by_charge": {"0": {"nearest_atoms_Å": {"Te": [2.76, 2.77, 2.77, 3.01, 3.1, 3.27]}, "guest_off_its_site_Å": 0.16, "largest_move_of_a_host_atom_Å": 0.3, "the_cell's_moment_μB": 0, "highest_filled_orbital": {"eV": -0.33, "percent_on_the_guest": 1}, "lowest_empty_orbital": {"eV": 0.38, "percent_on_the_guest": 15}}, "-1": {"nearest_atoms_Å": {"Te": [2.85, 2.86, 2.86, 3.09, 3.15, 3.17]}, "guest_off_its_site_Å": 0.06, "largest_move_of_a_host_atom_Å": 0.15, "the_cell's_moment_μB": 1, "moment_on_the_guest_μB": 0.19, "highest_filled_orbital": {"eV": -0.03, "percent_on_the_guest": 14}, "lowest_empty_orbital": {"eV": 0.34, "percent_on_the_guest": 16}}, "-2": {"nearest_atoms_Å": {"Te": [2.98, 2.99, 3.01, 3.1, 3.11, 3.14]}, "guest_off_its_site_Å": 0.03, "largest_move_of_a_host_atom_Å": 0.12, "the_cell's_moment_μB": 0, "highest_filled_orbital": {"eV": -0.06, "percent_on_the_guest": 14}, "lowest_empty_orbital": {"eV": 0.66, "percent_on_the_guest": 2}}}}, "DD-RSH-CAM": {"moments_and_shares": "Hirshfeld's and Voronoi's, in our DFT code", "nearest_atoms_of_the_replaced_atom_Å": {"Te": [2.98, 3.01, 3.01, 3.16, 3.17, 3.17]}, "by_charge": {"0": {"nearest_atoms_Å": {"Te": [2.78, 2.79, 2.79, 3.02, 3.1, 3.27]}, "guest_off_its_site_Å": 0.16, "largest_move_of_a_host_atom_Å": 0.28, "the_cell's_moment_μB": 0, "highest_filled_orbital": {"eV": -0.35, "percent_on_the_guest": 2}, "lowest_empty_orbital": {"eV": 0.21, "percent_on_the_guest": 14}}, "-1": {"no_atom_moved_in_this_functional": true, "nearest_atoms_Å": {"Te": [2.85, 2.85, 2.86, 3.08, 3.14, 3.17]}, "guest_off_its_site_Å": 0.06, "largest_move_of_a_host_atom_Å": 0.17, "the_cell's_moment_μB": 1, "moment_on_the_guest_μB": 0.17, "highest_filled_orbital": {"eV": -0.04, "percent_on_the_guest": 14}, "lowest_empty_orbital": {"eV": 0.18, "percent_on_the_guest": 14}}, "-2": {"nearest_atoms_Å": {"Te": [2.97, 2.98, 3.0, 3.1, 3.1, 3.14]}, "guest_off_its_site_Å": 0.04, "largest_move_of_a_host_atom_Å": 0.12, "the_cell's_moment_μB": 0, "highest_filled_orbital": {"eV": -0.07, "percent_on_the_guest": 13}, "lowest_empty_orbital": {"eV": 0.49, "percent_on_the_guest": 2}}}}}, "structure": {"host": {"relaxed_in": "r²SCAN+rVV10", "relaxed_by": "our DFT code", "cell": {"a": 4.286, "c": 30.922}, "sites": [["Sb", "6c", 0, 0, 0.3973], ["Te", "3a", 0, 0, 0], ["Te", "6c", 0, 0, 0.2145]], "starting_structure": "a measured one from the Crystallography Open Database"}, "defect_in_r²SCAN+rVV10": {"supercell_vectors_Å": [[10.716, -3.712, 0.0], [-4.286, 2.475, -10.307], [0.0, 14.849, 0.0]], "the_16_nearest_atoms_from_the_guest_by_charge_Å": {"0": [["Te", -2.0, -1.09, 1.58], ["Te", 2.06, -1.03, 1.56], ["Te", 0.09, 2.35, 1.5], ["Te", 0.12, -2.28, -1.99], ["Te", -1.98, 1.32, -1.98], ["Te", 2.21, 1.32, -2.01], ["Sb", -2.01, -3.59, -0.07], ["Sb", -4.17, 0.1, -0.06], ["Sb", 2.22, -3.61, -0.05], ["Sb", -2.04, 3.78, -0.02], ["Sb", 4.34, 0.12, -0.01], ["Sb", 2.24, 3.78, -0.05], ["Sb", -2.02, -1.12, -4.03], ["Sb", 0.14, 2.59, -3.98], ["Sb", 2.29, -1.09, -4.03], ["Te", 0.07, -4.83, 1.66]], "-1": [["Te", 2.06, -1.12, 1.62], ["Te", -2.07, -1.14, 1.61], ["Te", 0.01, 2.39, 1.58], ["Te", 0.03, -2.35, -2.0], ["Te", -2.07, 1.25, -2.0], ["Te", 2.12, 1.24, -2.01], ["Sb", -2.09, -3.62, -0.05], ["Sb", 2.15, -3.64, -0.02], ["Sb", -4.23, 0.02, -0.04], ["Sb", -2.1, 3.7, -0.01], ["Sb", 4.27, 0.03, -0.01], ["Sb", 2.15, 3.71, -0.04], ["Sb", -2.1, -1.2, -4.01], ["Sb", 0.04, 2.52, -3.98], ["Sb", 2.2, -1.18, -4.02], ["Te", 0.0, -4.87, 1.68]], "-2": [["Te", 2.07, -1.2, 1.72], ["Te", -0.04, 2.43, 1.7], ["Te", -2.13, -1.19, 1.72], ["Te", 2.08, 1.18, -1.95], ["Te", -0.01, -2.42, -1.93], ["Te", -2.12, 1.19, -1.95], ["Sb", 2.09, 3.65, 0.03], ["Sb", -2.12, 3.64, 0.06], ["Sb", 4.23, -0.04, 0.07], ["Sb", -2.14, -3.65, 0.06], ["Sb", 2.12, -3.66, 0.07], ["Sb", -4.24, -0.05, 0.05], ["Sb", -0.01, 2.45, -3.92], ["Sb", -2.14, -1.25, -3.91], ["Sb", 2.14, -1.24, -3.92], ["Te", 4.23, 2.47, 1.73]]}}}, "notes": {"on all the methods": ["Charges from 0 to −2 were calculated, in a supercell of 50 atoms whose images lie 11.3 Å apart. There, at one mean-value k-point, away from Γ, VASP relaxed 28 defect structures with PBEsol, and then, with r²SCAN+rVV10, the best at each charge that the defect held. A relaxation stops, often at its first step in the second functional, once it is predicted to gain under 4 meV more in the first or 8 meV in the second (16 after its first step), and that gain is counted. One that runs out of steps may have up to 50 meV left. The size correction (after Kumagai and Oba) uses a static permittivity of 32 to over 200 by axis. Across a direct gap of only 0.29 eV that permittivity may be too large, and so the correction too small. It may also be unconverged. Of the structures in PBEsol, 12 began from random distortions, at charges of 0, −1 and −2. Where PBEsol left other forms near the best there, the lowest few were relaxed in r²SCAN+rVV10 too. That stage found no clearly lower state that is counted.", "Only the nearest neighbours are listed, so longer bonds may be left out.", "Every value leaves out spin–orbit coupling, which in r²SCAN+rVV10 narrows the host's gap by 0.16 eV (59%).", "The host was relaxed with its symmetry kept. On a coarser k-mesh that both codes took, VASP's gap with the supercell's PAW files differs from our DFT code's in HSE06 by −0.080 eV (−18.4%), and in DD-RSH-CAM by −0.078 eV (−27.9%). The conduction-band bottom is set by our DFT code's gap, so depths below it from VASP's cells would change by as much against VASP's own.", "DD-RSH-CAM's share of exact exchange comes from the electronic permittivity in r²SCAN, and wasn't made self-consistent. Fitted to the screening in the random-phase approximation on r²SCAN's bands, its inverse range is 1.18 Å⁻¹.", "Spin–orbit coupling closes the host's gap in r²SCAN, or nearly does, and may invert its bands, so that gap's change may understate how far the edges move.", "The search can still miss a lower structure. In 91 settled defects of a random sample, twelve further random starting structures at each charge that they held lowered the least energy at some Fermi level by over 0.1 eV in 11, in r²SCAN's first supercell. The median of those falls was 0.4 eV (17% of the gap), and the largest 1.9 eV. Counting unstable charges too, 27 of 424 states fell by over 0.1 eV. This record's values include no such further random structures.", "To scale any error here, 0.1 eV is 23% of this crystal's gap in HSE06. The tests and other runs of ours that the methods' notes cite mostly used earlier builds of the programs."], "on r²SCAN+rVV10": ["Aligned by the mean electrostatic potential, HSE06's valence-band top lies 0.16 eV below r²SCAN+rVV10's, and its conduction-band bottom 0.02 eV above r²SCAN+rVV10's, whose gap is 0.26 eV with the supercell's settings. Unless it is said below, a deep level stays put while those edges move, so its depth changes by that edge's shift.", "With r²SCAN+rVV10, VASP also relaxed the states that are stable or nearly so in a larger supercell, of 95 atoms whose images lie 14.9 Å apart, and corrected them likewise. That changed their energies by +0.06 eV at 0, +0.06 eV at −1 and +0.11 eV at −2. In that cell they and the perfect crystal were last relaxed with four k-points in place of one, which by itself changed their energies by up to 0.07 eV. The results include those changes, while the structures and the relaxation that follows a capture are the first cell's. Any other charge takes the change of the nearest one that was repeated. Counting from the valence-band top, the first cell alone gave (0/−2) at 0.14 eV. A still larger cell might move the formation energy by up to as much again, either way.", "At a charge of −2, it has 6 Te at 2.95 to 3.12 Å, where Sb had 6 Te at 3.00 to 3.17 Å. At a charge of −1, with one unpaired electron, it has 6 Te at 2.85 to 3.17 Å, where Sb had 6 Te at 3.00 to 3.17 Å. At a charge of 0, it has 6 Te at 2.77 to 3.27 Å, where Sb had 6 Te at 3.00 to 3.17 Å.", "At a charge of −1 the defect can capture an electron from the conduction-band bottom, which frees 0.24 eV. The atoms then move, by 2.6 amu^½ Å in mass-weighted distance. Any error in HSE06's gap passes into these energies. With the atoms held, the captured electron's level lies near its band as the supercell's own run has that, which needn't be at the edge from which these energies count. So it may be mixed with that band's states, which would weaken the forces, and the relaxation energy, the phonons' energy, the Huang–Rhys factor, the barrier and any emission aren't settled. In our tests of an earlier version of this method in GaN, emission peaks were 0.15 to 0.9 eV too low, or 4 to 26% of its gap.", "No run was made at a positive charge, since the search stops where PBEsol shows no level of the defect's own for more holes, so such a state isn't ruled out. That near the conduction-band bottom, and at so high a charge, (−1/−2) may not lie in the gap at all, given the error of the correction for the cell's size.", "The charge −1 is stable by only 0.03 eV, which is within this method's error, so it may not be stable at all.", "The chemical potentials rest on energies at 0 K in r²SCAN+rVV10, by our DFT code, of the elements, the host and any competing phases, each relaxed within its symmetry and searched for lower magnetic states in small cells. Those phases were picked from lists of known and predicted crystals by earlier calculations and learned potentials' estimates, so one may have been missed. Unmeasured cells that seem to be only the host with a little of the guest weren't counted.", "The formation energy depends only on the difference between the two chemical potentials, and other pairs may give the same."], "on HSE06": ["Our DFT code then relaxed the perfect cell and three of the defect's structures in HSE06, on the same lattice but without dispersion forces. The perfect cell's atoms moved by up to 0.03 Å, which gained 0.04 eV, and the defect's structures were given the same moves beforehand. The valence-band top and the gap of 0.47 eV are HSE06's by our DFT code for the crystal's own cell, whose atoms were relaxed likewise, but on a k-mesh and with its symmetry kept. That widened the gap by 0.04 eV.", "At each structure's end our DFT code searched for a lower electronic state, with the net spin free. The atoms were held in that search, so it can miss a state that is lower only once they have moved. For the states that count it found none more than 0.03 eV lower.", "With r²SCAN+rVV10, VASP also relaxed the states that are stable or nearly so in a larger supercell, of 95 atoms whose images lie 14.9 Å apart, and corrected them likewise. That changed their energies by +0.06 eV at 0, +0.06 eV at −1 and +0.11 eV at −2. In that cell they and the perfect crystal were last relaxed with four k-points in place of one, which by itself changed their energies by up to 0.07 eV. HSE06 wasn't run in that cell, and its energies at those charges are given the same changes. Any other charge takes the change of the nearest one that was repeated.", "As the Fermi level rises through the gap, the defect's charge goes from 0 to −1, then −2. (0/−1) lies 0.16 eV above the valence-band top and 0.31 eV below the conduction-band bottom. (−1/−2) lies 0.17 eV above the valence-band top and 0.31 eV below the conduction-band bottom. No positive state was found to be stable in the gap.", "Counting from the valence-band top, the study from r²SCAN+rVV10's energies, in HSE06's gap of 0.43 eV on r²SCAN's structure, has (0/−1) at 0.14 eV; (−1/−2) at 0.19 eV.", "At a charge of −2, it has 6 Te at 2.98 to 3.14 Å, where Sb had 6 Te at 2.99 to 3.16 Å. At a charge of −1, with one unpaired electron and 36% of the atoms' spin on one Ga and two Te, it has 6 Te at 2.85 to 3.17 Å, where Sb had 6 Te at 2.99 to 3.16 Å. At a charge of 0, it has 6 Te at 2.76 to 3.27 Å, where Sb had 6 Te at 2.99 to 3.16 Å.", "The defect's own relaxation in HSE06 gained 0.01 eV at 0, 0.01 eV at −1 and 0.03 eV at −2.", "At a charge of −1 the defect can capture an electron from the conduction-band bottom, which frees 0.31 eV. The atoms then move, by 2.9 amu^½ Å in mass-weighted distance. Any error in HSE06's gap passes into these energies. With the atoms held, the captured electron's level lies near its band as the supercell's own run has that, which needn't be at the edge from which these energies count. So it may be mixed with that band's states, which would weaken the forces, and the relaxation energy, the phonons' energy, the Huang–Rhys factor, the barrier and any emission aren't settled. This hybrid's light, as it's calculated here, wasn't checked against measurement.", "No run was made at a positive charge, since the search stops where PBEsol shows no level of the defect's own for more holes, so such a state isn't ruled out.", "The charge −1 is stable by only 0.01 eV, which is within this method's error, so it may not be stable at all."], "on DD-RSH-CAM": ["Our DFT code then relaxed the perfect cell and three of the defect's structures in DD-RSH-CAM, on the same lattice but without dispersion forces. The perfect cell's atoms moved by up to 0.01 Å, which gained 0.00 eV, and the defect's structures were given the same moves beforehand. The valence-band top and the gap of 0.28 eV are DD-RSH-CAM's by our DFT code for the crystal's own cell, whose atoms were relaxed likewise, but on a k-mesh and with its symmetry kept. That hardly changed the gap. DD-RSH-CAM's share of exact exchange falls from 100% at short range to 3% at long range, which is the inverse of the crystal's electronic permittivity, and is half way between at 0.4 Å.", "At each structure's end our DFT code searched for a lower electronic state, with the net spin free. The atoms were held in that search, so it can miss a state that is lower only once they have moved. For the states that count it found none more than 0.03 eV lower.", "With r²SCAN+rVV10, VASP also relaxed the states that are stable or nearly so in a larger supercell, of 95 atoms whose images lie 14.9 Å apart, and corrected them likewise. That changed their energies by +0.06 eV at 0, +0.06 eV at −1 and +0.11 eV at −2. In that cell they and the perfect crystal were last relaxed with four k-points in place of one, which by itself changed their energies by up to 0.07 eV. DD-RSH-CAM wasn't run in that cell, and its energies at those charges are given the same changes. Any other charge takes the change of the nearest one that was repeated.", "As the Fermi level rises through the gap, the defect's charge goes from 0 to −1, then −2. (0/−1) lies 0.07 eV above the valence-band top and 0.21 eV below the conduction-band bottom. (−1/−2) lies 0.10 eV above the valence-band top and 0.18 eV below the conduction-band bottom. No positive state was found to be stable in the gap.", "Counting from the valence-band top, the study from r²SCAN+rVV10's energies, in HSE06's gap of 0.4 eV, has (0/−1) at 0.14 eV; (−1/−2) at 0.19 eV. That puts (0/−1) 0.29 eV and (−1/−2) 0.24 eV below HSE06's conduction-band bottom.", "At a charge of −2, it has 6 Te at 2.97 to 3.14 Å, where Sb had 6 Te at 2.99 to 3.17 Å. At a charge of −1, with one unpaired electron and 31% of the atoms' spin on one Ga and two Te, it has 6 Te at 2.85 to 3.17 Å, where Sb had 6 Te at 2.99 to 3.17 Å. At a charge of 0, it has 6 Te at 2.78 to 3.27 Å, where Sb had 6 Te at 2.99 to 3.17 Å.", "The defect's own relaxation in DD-RSH-CAM gained 0.00 eV at 0, 0.00 eV at −1 and 0.01 eV at −2.", "No run was made at a positive charge, since the search stops where PBEsol shows no level of the defect's own for more holes, so such a state isn't ruled out. That near the conduction-band bottom, and at so high a charge, (−1/−2) may not lie in the gap at all, given the error of the correction for the cell's size.", "The charge −1 is stable by only 0.01 eV, which is within this method's error, so it may not be stable at all."]}, "run_times": ["HSE06 single point, with a search for lower states, in our DFT code, 2 runs (50 atoms): 198 to 730 s each on 8 vCPUs (Intel Xeon).", "HSE06 relaxation, with a search for lower states, in our DFT code, 4 runs (50 atoms): 315 to 525 s each on 8 vCPUs (AMD EPYC, Intel Xeon).", "HSE06 band edges of the host in our DFT code (5 atoms): 8 s on 16 vCPUs (AMD EPYC).", "HSE06 relaxation of the host's own cell in our DFT code (5 atoms): 22 s on 8 vCPUs (Intel Xeon).", "HSE06 band edges of the host in our DFT code (5 atoms): 18 s on 8 vCPUs (Intel Xeon).", "DD-RSH-CAM single point, with a search for lower states, in our DFT code (50 atoms): 421 s on 8 vCPUs (AMD EPYC).", "DD-RSH-CAM relaxation, with a search for lower states, in our DFT code, 4 runs (50 atoms): 364 to 580 s each on 8 vCPUs (AMD EPYC, Intel Xeon).", "DD-RSH-CAM band edges of the host in our DFT code (5 atoms): 7 s on 16 vCPUs (AMD EPYC).", "DD-RSH-CAM relaxation of the host's own cell in our DFT code (5 atoms): 43 s on 8 vCPUs (Intel Xeon).", "DD-RSH-CAM band edges of the host in our DFT code (5 atoms): 16 s on 8 vCPUs (AMD EPYC).", "HSE06 single point of a reference in our DFT code, 2 runs (2 to 4 atoms): 18 to 23 s each on 8 vCPUs (AMD EPYC).", "r²SCAN+rVV10 single point, with a search for lower states, in our DFT code, 4 runs (50 atoms): 58 to 100 s each on 8 vCPUs (AMD EPYC, Intel Xeon).", "r²SCAN+rVV10 single point of a reference in our DFT code, 2 runs (2 to 4 atoms): 5 to 6 s each on 8 vCPUs (AMD EPYC, Intel Xeon)."]}